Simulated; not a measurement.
{"formula": "La2MgSnO6", "space_group": "P2_1/c", "property": "band gap", "method": {"name": "HSE06, without phonons or spin–orbit coupling, but for the values that name the coupling", "program": "dft"}, "notes": ["The change that spin–orbit coupling makes to the gap is from HSE06 made self-consistent with it.", "Coordinates of k are in the reciprocal axes of the conventional cell."], "caution": "The crystal's structure or ground state is in some doubt; see the notes after the results.", "values": {"band_gap_eV": 5.78, "gap_type": "indirect", "valence_top_at": "zone-boundary point k = (0.5, 0, 0)", "conduction_bottom_at": "Γ", "least_direct_gap_eV": 6.02, "least_direct_gap_at": "Γ", "band_gap_with_spin_orbit_eV": 5.78, "least_direct_gap_with_spin_orbit_eV": 5.99}, "structure": {"cell": {"a": 5.64, "b": 5.732, "c": 9.804, "beta": 124.98}, "sites": [["La", "4e", 0.2389, 0.0412, 0.7496], ["Mg", "2a", 0, 0, 0], ["Sn", "2d", 0.5, 0, 0.5], ["O", "4e", 0.1613, 0.2066, 0.4519], ["O", "4e", 0.245, 0.7097, 0.4507], ["O", "4e", 0.3426, 0.0268, 0.2516]], "relaxed_in": "r²SCAN", "starting_structure": "a calculated one from the Materials Project"}, "ground_state": {"method": "r²SCAN", "program": "dft", "energy_above_hull_meV_per_atom": 0, "band_gap_eV": 4.81, "band_gap_with_spin_orbit_eV": 4.81, "magnetic_order": "none"}, "notes_on_the_results": {"notes": ["The remaining notes are on the crystal's structure and ground state.", "Learned potentials relaxed some other structures of this formula and put them higher, and DFT didn't calculate them, so one may still be lower."], "on_the_method": {"known_error": "In our tests on crystals other than halides to which it gave 4 to 6 eV, HSE06 missed 14 measured band gaps by 0.4 eV on average, nearly always too narrow, and 28 edges of absorption by as much, either way."}}, "run_times": {"this_property": ["HSE06 single point with band energies, 2 runs (20 atoms): 20 s (18 k-points, bands at 1 k-point) and 23 s (24 k-points, bands at 5 k-points) on 16 vCPUs (AMD EPYC).", "HSE06+SOC single point with band energies (20 atoms, 18 k-points, bands at 1 k-point): 97 s on 32 vCPUs (AMD EPYC).", "Together these used 63 vCPU-minutes."]}}